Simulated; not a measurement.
{"fragment": "CH3CH2O", "formula": "C2H5O", "face": "Cu(111)", "about": "Part of a network of reactions for the thermal atomic layer deposition of Cu on itself. The slab was cut from the crystal at rev-vdW-DF2's lattice (a = 3.608 Å), and is 6.2 Å thick, with its lowest 50% of atoms held. In rev-vdW-DF2's tests of this slab with Cl, CO and an adatom, a finer k-mesh than the energies' moved an energy of adsorption by up to 0.02 eV (1.4%), a wider cell (where the site was the same) by 0.03 eV (2.2%), and more held layers by 0.04 eV (3.0%), where the percentages are of those energies' mean size.", "method": "Plane-wave PAW DFT. rev-vdW-DF2 made the structures and vibrations, from starts that learned potentials proposed, and r²SCAN+rVV10, optB88-vdW and RPBE are single points on those structures. optB88-vdW is close kin to rev-vdW-DF2, so their agreement shows little, and RPBE has no dispersion, so it binds large fragments too weakly. A star marks what is adsorbed. Each fragment is alone in its cell on a clean face, where a film that grows is crowded and rough. Energies are electronic, with no zero-point energy unless they say so. The slab is Cu64, with its lowest 32 atoms held, in a cell of 0.90 nm² by 22.5 Å, with a dipole correction. Its k-mesh is 2×2 shifted for structures and 4×4 shifted for energies, which are extrapolated from a Gaussian smearing of 0.2 eV. Each energy had a search for lower electronic states. rev-vdW-DF2's also tested for a magnet, and the other methods have spin only where it found one. Free molecules and solids were relaxed in rev-vdW-DF2 too, in cells and meshes of their own, and each method has one cutoff for them and the slab. Atoms count as bonded within 1.22 times the sum of their covalent radii plus 0.1 Å, and hollows of different stacking aren't told apart. Wavenumbers are with the slab held still, so by the reduced mass the stretch of a bond to one of its atoms is too low, by up to about half where that atom is much the lighter.", "search": "The learned potential PET-MAD relaxed 112 starts, which were made by docking it at random sites. It then tried 64 changes to the lowest. Another learned potential relaxed 144 more starts. DFT relaxed 3 of the proposed structures.", "known_errors": ["Against 9 binding energies of H, O and small molecules on Ru, Rh and Ir, derived from measurements, the mean absolute error was 0.33 eV (29% of the mean size) in rev-vdW-DF2, 0.49 (43%) in r²SCAN+rVV10, 0.33 (29%) in optB88-vdW and 0.29 (25%) in RPBE. In rev-vdW-DF2, all of them were too strong. RPBE's error is mostly that of NH₃ and two alkanes, which it binds too weakly or not at all. In rev-vdW-DF2, 7 differences between them of over 0.2 eV (0.61 on average) were 25% off, and 100% had the right sign. So rev-vdW-DF2 missed our pass mark (0.2 eV and 25%, with differences under 50% off and 85% right in sign). Trends between faces are barely tested. No measured case had a halogen, a precursor or a large ligand, or was on Mo or a compound.", "A random 75 early fragments were searched again, about three times as hard and from another seed. In rev-vdW-DF2 that found a state over 0.1 eV lower (3% of a mean formation energy) in 6 of them, by at most 0.8 eV. The larger ones among them had had about 50 to 65 starts on PET-MAD, where later ones have 112."], "formation_energy_eV": {"reaction": "2 CH4(g) + H2O(g) → CH3CH2O* + 2.5 H2(g)", "rev-vdW-DF2": 1.29, "r²SCAN+rVV10": 1.19, "optB88-vdW": 1.18, "RPBE": 2.38, "range": "1.20 eV, 79% of their mean size (0.11 eV without RPBE)", "signs": "agree"}, "in_rev-vdW-DF2": {"bonded": "O to 3 Cu", "bonds_to_the_slab_Å": {"O8–Cu(s)": [2.02, 2.02, 2.03]}, "own_bonds_Å": {"C1–H2": 1.1, "C1–H3": 1.1, "C1–H4": 1.1, "C1–C5": 1.51, "C5–H6": 1.1, "C5–H7": 1.1, "C5–O8": 1.44}, "bader_charge_e": -0.55, "bader_charges_e": {"C1": 0.02, "H2": 0.0, "H3": -0.0, "H4": 0.01, "C5": 0.49, "H6": 0.01, "H7": 0.01, "O8": -1.08}, "work_function_eV": {"clean": 5.02, "with_it": 4.43}, "d_band_centre_of_the_bonded_atoms_when_clean_eV": -2.44, "largest_move_of_a_slab_atom_Å": 0.1, "wavenumbers_cm-1": "50 77 94 184 229 265 309 476 789 864 1008 1071 1125 1252 1330 1354 1427 1432 1453 2908 2929 2944 2996 3007", "poses_and_their_eV_above_it_on_the_structures_mesh": [["O to 3 Cu", 0.0], ["O to 3 Cu", 0.07]], "structure_Å": "C1 0.00 0.00 3.30; H2 -0.89 0.55 2.96; H3 -0.09 -1.04 2.95; H4 0.01 0.00 4.40; C5 1.26 0.64 2.76; H6 1.35 1.69 3.11; H7 2.16 0.09 3.09; O8 1.26 0.65 1.32; Cu(s) 1.24 -0.91 0.04; Cu(s) -0.11 1.44 0.04; Cu(s) 2.60 1.44 0.04"}, "run_times": ["a search for a fragment's poses with the learned potential PET-MAD (72 atoms): 392 s on 16 vCPUs (AMD EPYC).", "relaxations with a learned potential, and not DFT (72 atoms): 22 s on one shared H100.", "rev-vdW-DF2 relaxation of a slab, 4 runs (64 to 72 atoms): 33 to 368 s each on 16 vCPUs (AMD EPYC, Intel Xeon).", "rev-vdW-DF2 single point on a slab, with a search for lower electronic states, 3 runs (64 to 72 atoms): 61 to 339 s each on 16 vCPUs (AMD EPYC, Intel Xeon).", "r²SCAN+rVV10 single point on a slab, with a search for lower electronic states, 2 runs (64 to 72 atoms): 156 to 176 s each on 16 vCPUs (AMD EPYC).", "optB88-vdW single point on a slab, with a search for lower electronic states, 2 runs (64 to 72 atoms): 51 to 56 s each on 16 vCPUs (AMD EPYC).", "RPBE single point on a slab, with a search for lower electronic states, 2 runs (64 to 72 atoms): 42 to 106 s each on 16 vCPUs (AMD EPYC, Intel Xeon).", "rev-vdW-DF2 force constants of an adsorbate by finite differences in the DFT code, 2 runs (72 atoms): 705 to 847 s each on 16 vCPUs (Intel Xeon)."]}